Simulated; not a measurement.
{"material": "amorphous SiO₂/largely crystalline HfO₂ with an oxide layer of 75% Tc and 25% Te", "family": "dipole layers between amorphous silica and largely crystalline hafnia", "design": {"dopant": "Te", "codopant": "Tc", "share": 75}, "added_cations_1e14_per_cm2": {"Tc": 5.44, "Te": 1.81}, "method": "Learned potentials made this structure. NEP89 quenched the two films, and PET-MAD relaxed them, and then, with every mass set to 25 u, melted the middle of the stack at 5000 K, held it at 3200 K for 4.5 ps, cooled it to 1400 K in 9 ps and then to 100 K, and relaxed it. r²SCAN at 500 eV (PAW, Γ point, dipole correction) then relaxed it for up to 12 steps, towards 0.12 eV/Å. Atoms tagged 0 stayed where the potentials put them, and those tagged 2 moved as one body. The undoped stacks' and crystalline oxides' values were calculated beforehand in the DFT code, with the same PAW files. A threshold shift is the vacuum step of a blank, which is the same stack with a layer of HfO₂, less this stack's. In trials with Tc alone, no chain of bonds joined the silica to the hafnia in 8 of 11 cells. The shift of such a cell is that of two separate faces with the oxide between them, and not of a bonded gate stack.", "check_against_measurements": "This method missed its check: for six elements, differences between mean shifts were 0.32 V off, where 0.25 was allowed and predicting no change gives 0.44. That supports a large change's direction, and not its size. The other quantities are unchecked. No measured shift was compared for Tc. No measured shift was compared for Te.", "limits": "There is no silicon channel, gate metal or fixed charge, and the layer was put at the interface by hand. The potentials have no explicit long-range electrostatics. PET-MAD's energies favour large dipoles more than r²SCAN's do, so it probably exaggerates differences between layers. The slab's free faces can set its gap. The melt's height is fixed by an assumed volume for each oxide, which the added thickness mostly repeats.", "note": "This is one small glass. Its step scatters from glass to glass by 0.6 to 1.2 V, depending on the layer, so only the mean of many is a prediction. A state's shares are as the DFT code divides it among the atoms, and another division would give other shares.", "zero_of_the_shifts": "The blank only adds HfO₂ to HfO₂, which should shift nothing, yet its vacuum step lies 0.26 ± 0.05 V from that of the stack with no layer, for an unknown cause. So the zero of these shifts is unsure by about that much, and those from the blank were mostly more negative than the measured ones.", "left_out_of_the_mean_because": "the gap was under 0.2 eV", "r2SCAN": {"vacuum_step_hafnia_less_silica_eV": -2.199, "slab_gap_eV": 0.042, "highest_filled_state_shares": {"O": 0.93, "Si": 0.02, "Hf": 0.01, "Te": 0.02, "Tc": 0.02}, "lowest_empty_state_shares": {"O": 0.45, "Si": 0.0, "Hf": 0.04, "Te": 0.0, "Tc": 0.51}, "threshold_shift_V": 0.344, "largest_force_left_eV_per_angstrom": 0.597, "dopants": {"Tc": {"effective_coordination_number": 3.98, "oxygen_bond_angstrom": 1.724, "share_of_its_oxygens_on_Si": 0.0, "share_of_its_oxygens_on_Hf": 0.52}, "Te": {"effective_coordination_number": 3.63, "oxygen_bond_angstrom": 1.964, "share_of_its_oxygens_on_Si": 1.0, "share_of_its_oxygens_on_Hf": 0.0}}, "Si_O_Si_bridges": 43, "oxygens_on_one_Si": 10, "O_O_bonds": 0}, "structure_from_the_learned_potentials": {"cell_angstrom": [10.5, 10.5, 32.0], "elements": "O O O O O O O O O O Si O O Si O Si O Si Si Si O O Si O Si Si O O O O O O O O O Si Si Si Si O O O O Si Si Si Si O O O O O O Si O Si Si Si O Si Si O O O Si O O O O O O O Hf O O Hf O O O Hf Hf O Hf O Hf Hf Hf Hf O Hf O O Hf O O O Hf Hf Hf O O O O O O O O O O O O Hf Hf O Hf Hf O O O Hf O O Hf O O O O O Hf O O O O O O Hf O O Hf O O O O Hf O O O O O O Te O O Tc O O O Tc O O O O O O O O Tc Tc Tc O O Tc O O O Te O", "tags": "000000101001100110010111001110000001011111110011010100101011101010111111111211222211112211212122112222211112221211221211111121212122122122112222111111111111111111111111111111111", "positions_angstrom": [[5.554, 1.892, 6.311], [6.562, 4.452, 5.803], [10.26, 9.547, 7.749], [0.335, 1.472, 8.867], [4.855, 10.169, 7.676], [3.696, 0.195, 5.335], [0.708, 9.41, 14.484], [0.95, 10.071, 5.422], [1.951, 9.82, 12.292], [6.982, 8.707, 7.777], [5.445, 3.518, 6.606], [2.833, 7.942, 13.822], [6.113, 1.572, 9.461], [2.313, 3.588, 6.239], [0.058, 5.784, 8.014], [3.52, 7.106, 9.705], [2.788, 4.523, 12.281], [0.138, 5.9, 6.4], [1.889, 1.726, 8.471], [3.208, 8.767, 12.459], [4.656, 7.613, 8.581], [2.02, 6.993, 9.079], [1.913, 8.436, 15.081], [7.954, 3.425, 9.222], [2.177, 0.62, 5.795], [10.296, 10.442, 9.077], [7.689, 7.076, 12.16], [0.316, 3.111, 12.318], [8.173, 1.894, 11.2], [8.821, 9.131, 5.718], [3.919, 3.954, 6.148], [5.776, 3.847, 8.195], [0.394, 7.495, 6.05], [2.238, 0.575, 7.404], [6.264, 9.827, 5.535], [5.692, 10.063, 11.637], [7.304, 8.705, 6.163], [4.673, 1.891, 10.218], [0.684, 6.124, 9.439], [4.228, 1.425, 16.356], [8.633, 0.582, 9.074], [6.739, 5.579, 10.308], [3.302, 7.977, 11.046], [4.216, 4.736, 11.506], [7.601, 5.665, 6.246], [6.919, 4.729, 8.999], [8.366, 1.022, 12.521], [4.766, 9.209, 12.659], [7.612, 5.646, 7.868], [3.983, 5.65, 10.188], [9.173, 5.46, 5.799], [9.8, 0.254, 12.625], [2.057, 3.175, 7.787], [10.387, 9.056, 6.206], [0.076, 9.511, 10.312], [5.102, 0.3, 6.192], [6.982, 5.642, 11.925], [5.566, 8.991, 8.541], [1.076, 4.856, 10.366], [0.431, 9.635, 12.908], [7.752, 1.85, 9.647], [7.103, 7.134, 5.708], [5.431, 5.37, 12.434], [1.957, 2.213, 5.373], [1.171, 4.52, 11.964], [1.336, 4.87, 5.889], [5.863, 9.349, 10.138], [0.24, 5.444, 12.914], [4.757, 3.348, 10.9], [9.911, 6.786, 10.223], [3.187, 1.686, 9.517], [7.14, 10.384, 12.366], [2.986, 0.276, 22.566], [6.813, 7.682, 16.961], [4.932, 6.819, 22.93], [1.322, 7.047, 25.132], [2.789, 3.748, 17.457], [4.803, 1.533, 23.005], [8.322, 5.681, 26.608], [10.072, 4.382, 26.237], [4.824, 1.798, 25.136], [4.824, 5.678, 26.605], [8.265, 4.189, 19.939], [8.326, 1.39, 23.02], [1.114, 8.719, 17.567], [8.488, 7.838, 21.169], [6.57, 9.63, 26.234], [6.575, 4.385, 26.235], [10.433, 10.457, 18.197], [6.669, 0.33, 22.582], [6.57, 8.158, 24.843], [7.863, 10.231, 16.906], [1.321, 1.796, 25.137], [1.285, 1.541, 23.008], [1.321, 8.487, 26.658], [8.32, 0.429, 26.612], [4.922, 2.516, 21.05], [9.978, 0.127, 22.446], [10.07, 9.632, 26.236], [3.073, 2.907, 24.851], [10.072, 2.908, 24.849], [8.319, 8.487, 26.655], [4.825, 3.238, 26.662], [3.173, 6.822, 21.19], [8.04, 9.411, 22.357], [3.458, 6.16, 18.42], [2.987, 1.677, 21.107], [4.818, 0.428, 26.607], [10.072, 8.158, 24.845], [3.072, 8.159, 24.845], [3.189, 9.262, 21.07], [8.321, 7.046, 25.13], [3.018, 5.298, 22.54], [8.279, 6.802, 22.987], [4.821, 7.046, 25.131], [3.073, 4.382, 26.238], [1.03, 2.522, 18.993], [1.323, 5.677, 26.606], [4.899, 9.429, 22.777], [6.748, 5.171, 22.507], [1.353, 6.731, 22.989], [8.376, 4.238, 22.884], [1.25, 8.044, 21.248], [7.589, 5.08, 15.206], [8.323, 3.239, 26.662], [4.746, 4.256, 22.378], [10.069, 5.629, 24.65], [6.079, 0.954, 20.85], [8.322, 1.795, 25.137], [10.044, 4.024, 20.835], [1.321, 3.236, 26.665], [3.064, 0.38, 24.651], [7.008, 2.695, 16.459], [3.072, 5.631, 24.651], [10.068, 0.38, 24.652], [1.172, 2.693, 21.224], [4.821, 8.486, 26.658], [6.569, 0.38, 24.651], [10.07, 5.298, 22.568], [10.058, 9.129, 20.994], [1.319, 0.427, 26.61], [6.574, 5.63, 24.648], [6.575, 2.909, 24.848], [3.07, 9.633, 26.236], [0.834, 5.366, 18.428], [4.687, 2.376, 18.999], [9.554, 8.076, 17.323], [10.326, 1.269, 20.904], [8.432, 2.136, 13.697], [5.333, 4.818, 16.779], [8.982, 8.198, 11.052], [10.161, 6.666, 21.068], [10.223, 2.195, 16.668], [6.935, 4.366, 16.609], [2.641, 4.255, 20.432], [8.033, 4.479, 12.385], [5.382, 10.229, 18.169], [4.244, 0.959, 17.964], [2.539, 9.356, 16.283], [10.164, 8.218, 12.511], [1.22, 7.345, 16.061], [8.709, 2.283, 18.917], [6.679, 3.605, 20.91], [1.326, 9.547, 22.693], [2.715, 0.347, 18.436], [5.711, 8.003, 20.435], [7.96, 8.715, 17.622], [10.207, 1.685, 18.257], [2.429, 4.862, 18.66], [1.548, 8.043, 19.282], [7.556, 5.962, 20.719], [4.519, 8.089, 21.575], [7.92, 4.82, 18.07], [7.833, 8.742, 19.382], [1.344, 4.168, 22.693], [9.457, 3.902, 13.545], [4.745, 0.856, 11.452]]}, "structure_after_r2SCAN": {"cell_angstrom": [10.5, 10.5, 32.0], "elements": "O O O O O O O O O O Si O O Si O Si O Si Si Si O O Si O Si Si O O O O O O O O O Si Si Si Si O O O O Si Si Si Si O O O O O O Si O Si Si Si O Si Si O O O Si O O O O O O O Hf O O Hf O O O Hf Hf O Hf O Hf Hf Hf Hf O Hf O O Hf O O O Hf Hf Hf O O O O O O O O O O O O Hf Hf O Hf Hf O O O Hf O O Hf O O O O O Hf O O O O O O Hf O O Hf O O O O Hf O O O O O O Te O O Tc O O O Tc O O O O O O O O Tc Tc Tc O O Tc O O O Te O", "tags": "000000101001100110010111001110000001011111110011010100101011101010111111111211222211112211212122112222211112221211221211111121212122122122112222111111111111111111111111111111111", "positions_angstrom": [[5.554, 1.892, 6.311], [6.562, 4.452, 5.803], [10.26, 9.547, 7.749], [0.335, 1.472, 8.867], [4.855, 10.169, 7.676], [3.696, 0.195, 5.335], [0.749, 9.457, 14.51], [0.95, 10.071, 5.422], [1.958, 9.808, 12.306], [6.982, 8.707, 7.777], [5.445, 3.518, 6.606], [2.832, 7.924, 13.826], [6.12, 1.572, 9.473], [2.313, 3.588, 6.239], [0.058, 5.784, 8.014], [3.527, 7.097, 9.698], [2.786, 4.515, 12.278], [0.138, 5.9, 6.4], [1.889, 1.726, 8.471], [3.217, 8.755, 12.455], [4.656, 7.613, 8.581], [2.023, 6.991, 9.087], [1.894, 8.386, 15.068], [7.954, 3.432, 9.238], [2.177, 0.62, 5.795], [10.296, 10.442, 9.077], [7.713, 7.063, 12.179], [0.302, 3.108, 12.33], [8.217, 1.878, 11.179], [8.821, 9.131, 5.718], [3.919, 3.954, 6.148], [5.776, 3.847, 8.195], [0.394, 7.495, 6.05], [2.238, 0.575, 7.404], [6.264, 9.827, 5.535], [5.692, 10.061, 11.629], [7.304, 8.705, 6.163], [4.674, 1.886, 10.216], [0.696, 6.109, 9.433], [3.297, 1.203, 16.11], [8.634, 0.579, 9.062], [6.744, 5.603, 10.293], [3.305, 7.967, 11.048], [4.218, 4.726, 11.504], [7.601, 5.665, 6.246], [6.919, 4.729, 8.999], [8.362, 1.026, 12.513], [4.766, 9.208, 12.666], [7.612, 5.646, 7.868], [3.984, 5.643, 10.192], [9.173, 5.46, 5.799], [9.804, 0.272, 12.672], [2.057, 3.175, 7.787], [10.387, 9.056, 6.206], [0.062, 9.531, 10.337], [5.102, 0.3, 6.192], [6.989, 5.641, 11.906], [5.566, 8.991, 8.541], [1.079, 4.835, 10.357], [0.436, 9.656, 12.917], [7.756, 1.85, 9.634], [7.103, 7.134, 5.708], [5.442, 5.363, 12.424], [1.957, 2.213, 5.373], [1.17, 4.513, 11.956], [1.336, 4.87, 5.889], [5.866, 9.342, 10.141], [0.242, 5.451, 12.895], [4.763, 3.337, 10.91], [9.954, 6.789, 10.258], [3.194, 1.682, 9.513], [7.139, 10.389, 12.364], [1.963, -0.084, 22.342], [6.593, 7.125, 16.178], [3.876, 6.404, 22.714], [0.316, 6.608, 24.905], [1.89, 3.497, 17.231], [3.793, 1.105, 22.768], [7.315, 5.242, 26.381], [9.066, 3.942, 26.01], [3.818, 1.358, 24.908], [3.818, 5.239, 26.378], [7.238, 3.766, 19.68], [7.327, 0.962, 22.78], [0.646, 8.74, 17.4], [7.43, 7.405, 20.887], [5.564, 9.191, 26.007], [5.568, 3.946, 26.008], [9.603, 10.321, 17.762], [5.667, -0.069, 22.354], [5.564, 7.719, 24.616], [7.038, 9.734, 16.793], [0.315, 1.357, 24.91], [0.281, 1.116, 22.785], [0.314, 8.047, 26.43], [7.314, -0.011, 26.385], [3.905, 2.098, 20.782], [8.966, -0.271, 22.193], [9.064, 9.193, 26.008], [2.067, 2.468, 24.624], [9.066, 2.469, 24.622], [7.313, 8.048, 26.428], [3.819, 2.799, 26.435], [2.203, 6.522, 20.952], [6.957, 8.986, 22.057], [2.733, 5.819, 18.334], [1.959, 1.307, 20.894], [3.812, -0.011, 26.38], [9.066, 7.718, 24.618], [2.066, 7.72, 24.618], [2.382, 8.967, 20.776], [7.315, 6.607, 24.903], [2.017, 4.922, 22.28], [7.286, 6.368, 22.75], [3.815, 6.607, 24.904], [2.067, 3.942, 26.01], [0.068, 2.293, 18.786], [0.316, 5.238, 26.379], [3.902, 8.973, 22.698], [5.763, 4.691, 22.302], [0.358, 6.325, 22.744], [7.387, 3.788, 22.703], [0.196, 7.638, 20.99], [7.125, 4.622, 14.972], [7.317, 2.8, 26.435], [3.728, 3.849, 22.141], [9.063, 5.19, 24.423], [5.016, 0.505, 20.616], [7.316, 1.356, 24.91], [9.01, 3.651, 20.609], [0.315, 2.796, 26.438], [2.058, -0.059, 24.424], [6.019, 2.402, 16.168], [2.066, 5.192, 24.424], [9.061, -0.06, 24.425], [0.154, 2.327, 20.987], [3.815, 8.047, 26.431], [5.563, -0.059, 24.424], [9.048, 4.899, 22.336], [9.003, 8.729, 20.779], [0.313, -0.012, 26.382], [5.567, 5.191, 24.42], [5.568, 2.47, 24.621], [2.064, 9.194, 26.008], [0.031, 5.218, 18.248], [3.573, 1.922, 18.753], [9.153, 7.948, 16.921], [9.327, 0.895, 20.691], [8.398, 2.154, 13.677], [4.612, 4.735, 16.138], [9.01, 8.178, 11.064], [9.158, 6.278, 20.823], [9.347, 2.189, 16.378], [6.149, 4.072, 16.241], [1.692, 3.933, 20.23], [8.061, 4.472, 12.299], [4.498, 9.973, 17.939], [3.232, 0.529, 17.644], [2.491, 9.176, 16.369], [10.158, 8.241, 12.548], [1.043, 7.332, 15.971], [7.766, 1.928, 18.617], [5.688, 3.138, 20.693], [0.369, 9.13, 22.386], [1.645, -0.032, 18.224], [4.902, 7.652, 20.415], [7.448, 8.166, 17.177], [9.298, 1.512, 17.896], [1.585, 4.599, 18.457], [0.664, 7.858, 19.082], [6.55, 5.489, 20.536], [3.55, 7.752, 21.408], [6.945, 4.475, 17.843], [7.097, 7.813, 18.876], [0.345, 3.773, 22.464], [9.436, 3.913, 13.5], [4.736, 0.844, 11.448]]}, "run_times": ["melt and quench of 2 cells with the learned potential PET-MAD, 64 runs (177 atoms): 2,347 to 5,969 s each on 4 vCPUs (AMD EPYC, Intel Xeon).", "r²SCAN relaxation, 125 runs (177 atoms): 145 to 1,381 s each on 16 vCPUs (AMD EPYC, Intel Xeon).", "HSE06 single point, 3 runs (177 atoms): 746 to 1,164 s each on 16 vCPUs (AMD EPYC)."]}